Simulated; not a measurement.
{"formula": "MgTaF6", "space_group": "P-1", "property": "orbital make-up of the electronic states", "method": {"name": "r²SCAN, with Löwdin's projections of the states", "program": "our DFT code", "known_error": "In our tests on 61 crystals, our DFT code and VASP agreed within 0.05 eV on a centre and 1 point on a share nine times in ten, but another choice of orbitals often changes a share by 10 to 60% of itself, and typically moves a centre by 0.1 eV, or by 0.3 for an early metal's d and 0.7 for a metal's p."}, "notes": ["Our DFT code projects the states on free atoms' orbitals, made orthogonal by Löwdin's method, and our own script averages over energy, so counts and shares are approximate.", "A shell's centre is the mean energy of the middle 80% of its filled states, over all its element's atoms, and its marks are the means around their 10% and 90% points. Its count includes its share of the bonds, so a formally empty shell has one too.", "What a shell has below the lowest energy that is counted, as in the 2s bands of N, O and F, is left out, so its count can be short.", "Energies are from the valence-band top, and states are counted down to −12 eV. A shell may have gaps between its marks, so its centre is a mean and needn't be a level. Weight in a distant band can pull a mark far out, and the centre too.", "The shares of the highest filled and the lowest empty state are means over any states that are degenerate with them. Those within 0.3 eV can differ, since a flatter band nearby can outweigh that state.", "The rest of the states lies in shells that aren't named, such as most elements' outer s, or in no orbital, as between the atoms. Most metals' empty p shells aren't projected on, so their neighbours' counts and shares take in part of that weight.", "These states are calculated without spin–orbit coupling, which would split Ta 5d.", "The remaining notes are on the crystal's structure and ground state.", "The magnetic orders were compared without spin–orbit coupling, which is strong on Ta, and can change which is lowest.", "r²SCAN can choose the wrong magnetic order, or give one to a crystal that really has none."], "caution": "The crystal's structure or ground state is in some doubt; see the notes after the results.", "structure": {"cell": {"a": 5.106, "b": 5.22, "c": 5.328, "alpha": 65.07, "beta": 66.1, "gamma": 64.24}, "sites": [["Mg", "1a", 0, 0, 0], ["Ta", "1h", 0.5, 0.5, 0.5], ["F", "2i", 0.1674, 0.3322, 0.7555], ["F", "2i", 0.257, 0.8575, 0.2579], ["F", "2i", 0.3267, 0.7474, 0.7621]], "relaxed_in": "r²SCAN", "starting_structure": "a calculated one from the Alexandria database"}, "values": {"filled_shells": {"Ta 5d": {"electrons_per_atom": 2.4, "centre_eV": -6.14, "lower_mark_eV": -9.6, "upper_mark_eV": -0.1}, "F 2p": {"electrons_per_atom": 5.6, "centre_eV": -7.51, "lower_mark_eV": -9.3, "upper_mark_eV": -6.4}}, "shares_within_0.3_eV_of_the_valence_band_top_percent": {"Ta 5d": 76, "F 2p": 18, "the rest": 7}, "shares_within_0.3_eV_of_the_conduction_band_bottom_percent": {"Ta 5d": 79, "F 2p": 17, "the rest": 4}, "shares_of_the_highest_filled_state_percent": {"Ta 5d": 76, "F 2p": 19, "the rest": 5}, "shares_of_the_lowest_empty_state_percent": {"Ta 5d": 79, "F 2p": 16, "the rest": 5}, "other_spins_edge_below_the_valence_band_top_eV": 6.15, "other_spins_edge_above_the_conduction_band_bottom_eV": 0.37, "top_and_bottom_have_opposite_spins": false}, "ground_state": {"method": "r²SCAN", "program": "our DFT code", "energy_above_hull_meV_per_atom": 72, "magnetic_order": "ferromagnetic", "kind_of_order_is_decided_in_this_method": false}, "notes_on_the_results": {"notes": ["The remaining notes are on the crystal's structure and ground state.", "The magnetic order is undecided, since the lowest states are too close to rank with confidence.", "The gap depends on the order: in r²SCAN and on the same k-points, another state, with opposed spins and no net moment, has a gap that is 0.09 eV wider.", "Without a U, the gap in r²SCAN of a compound with moments on an open d shell can be several times too narrow."]}, "run_times": {"this_property": ["Our DFT code, r²SCAN single point with density of states (8 atoms, 6×6×6 k-mesh, 2,028-point k-mesh for the density of states, spin-polarised): 60 s on 16 vCPUs (AMD EPYC)."]}}